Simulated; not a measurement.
{"series": "Exchange of Me in PMe3 with a co-reactant, in the gas", "what_changes": "the co-reactant", "about": "These values are gathered from the members' own records, and the series may have further members that aren't given here. A pair of members is compared in the methods that have both. The methods disagree on it if two put it in opposite orders, each by more than any stated margin, and it's otherwise too close to tell if one is within that margin. Signs are counted likewise. A percentage is null where the mean size is within the margin. Agreement between methods doesn't show that they're right.", "quantities": [{"quantity": "the reaction's enthalpy at 298 K, in kJ/mol", "methods_and_checks": ["Single points, in Gaussian bases, on PBE0-D3(BJ) structures, with shared vibrational and spin–orbit terms. CCSD(T) is in a triple-zeta basis, with MP2's correction to quadruple zeta. A member may never have been made. The check that follows covers only the members that are marked as within it. On 30 measured exchange enthalpies (nearly all the mean, per ligand, of replacing all of a centre's halides, methyls or hydrides with HF or water), ωB97M-V is off by a mean of 5 kJ/mol (11%), and passes the marks that were set beforehand."], "members": [{"member": "HF, which leaves F on the centre and gives H–Me", "note": "It's within the check.", "ωB97M-V": -68.7, "PBE0-D3(BJ)": -57.3, "r²SCAN-D4": -69.3, "ωB97M(2)": -65.0, "CCSD(T)": -60.0}, {"member": "NH3, which leaves NH2 on the centre and gives H–Me", "ωB97M-V": -22.7, "PBE0-D3(BJ)": -18.9, "r²SCAN-D4": -21.7, "ωB97M(2)": -21.8, "CCSD(T)": -20.0}, {"member": "H2O, which leaves OH on the centre and gives H–Me", "ωB97M-V": -42.4, "PBE0-D3(BJ)": -34.9, "r²SCAN-D4": -43.5, "ωB97M(2)": -41.1, "CCSD(T)": -38.3}], "agreement": {"margin": 4.0, "all methods": {"on_each_member's_sign": {"agree": 3, "disagree": 0}, "on_each_pair's_order": {"agree": 3, "disagree": 0}}, "PBE0-D3(BJ) against ωB97M-V": {"on_each_member's_sign": {"agree": 3, "disagree": 0}, "on_each_pair's_order": {"agree": 3, "disagree": 0}, "mean_difference": 7.57, "mean_absolute_difference_as_percent_of_the_mean_size": 17.0, "mean_absolute_difference_in_changes_between_members_as_percent_of_their_mean_size": 16.5}, "r²SCAN-D4 against ωB97M-V": {"on_each_member's_sign": {"agree": 3, "disagree": 0}, "on_each_pair's_order": {"agree": 3, "disagree": 0}, "mean_difference": -0.233, "mean_absolute_difference_as_percent_of_the_mean_size": 2.0, "mean_absolute_difference_in_changes_between_members_as_percent_of_their_mean_size": 4.6}, "ωB97M(2) against ωB97M-V": {"on_each_member's_sign": {"agree": 3, "disagree": 0}, "on_each_pair's_order": {"agree": 3, "disagree": 0}, "mean_difference": 1.97, "mean_absolute_difference_as_percent_of_the_mean_size": 4.4, "mean_absolute_difference_in_changes_between_members_as_percent_of_their_mean_size": 6.1}, "CCSD(T) against ωB97M-V": {"on_each_member's_sign": {"agree": 3, "disagree": 0}, "on_each_pair's_order": {"agree": 3, "disagree": 0}, "mean_difference": 5.17, "mean_absolute_difference_as_percent_of_the_mean_size": 11.6, "mean_absolute_difference_in_changes_between_members_as_percent_of_their_mean_size": 13.0}}}, {"quantity": "the saddle point's enthalpy over the separate reactants at 298 K, in kJ/mol", "methods_and_checks": ["Single points, in Gaussian bases, on PBE0-D3(BJ) structures, with shared vibrational and spin–orbit terms. CCSD(T) is in a triple-zeta basis, with MP2's correction to quadruple zeta. A member may never have been made. The check that follows covers only the members that are marked as within it. A check on 9 measured activation energies (of β-hydride elimination from alkyls of B, Al and Ga, and of the decay of SiH4, Si2H6 and GeH4) missed its marks, as only 5 gave a saddle in PBE0. With ωB97M-V added for such saddles, 9 of the same cases give one, and ωB97M-V is off by a mean of 10 kJ/mol (6.3%), and most on Si2H6, whose saddle lies under its products. Its changes between like molecules are 83% off, and too few are clear for a verdict. Any complex of the two reactants isn't calculated here. Where a Lewis acid meets a base such as NH3 or H2O, the barrier from their complex can be higher by 100 kJ/mol or more."], "members": [{"member": "HF, which leaves F on the centre and gives H–Me", "ωB97M-V": 239.6, "PBE0-D3(BJ)": 238.1, "r²SCAN-D4": 222.7, "ωB97M(2)": 248.6, "CCSD(T)": 258.1}, {"member": "NH3, which leaves NH2 on the centre and gives H–Me", "ωB97M-V": 284.5, "PBE0-D3(BJ)": 273.7, "r²SCAN-D4": 271.5, "ωB97M(2)": 290.0, "CCSD(T)": 289.7}, {"member": "H2O, which leaves OH on the centre and gives H–Me", "ωB97M-V": 293.3, "PBE0-D3(BJ)": 286.2, "r²SCAN-D4": 275.1, "ωB97M(2)": 301.5, "CCSD(T)": 303.0}], "agreement": {"margin": 4.0, "all methods": {"on_each_member's_sign": {"agree": 3, "disagree": 0}, "on_each_pair's_order": {"agree": 2, "disagree": 0, "too_close_to_tell": 1}}, "PBE0-D3(BJ) against ωB97M-V": {"on_each_member's_sign": {"agree": 3, "disagree": 0}, "on_each_pair's_order": {"agree": 3, "disagree": 0}, "mean_difference": -6.47, "mean_absolute_difference_as_percent_of_the_mean_size": 2.4, "mean_absolute_difference_in_changes_between_members_as_percent_of_their_mean_size": 17.3}, "r²SCAN-D4 against ωB97M-V": {"on_each_member's_sign": {"agree": 3, "disagree": 0}, "on_each_pair's_order": {"agree": 2, "disagree": 0, "too_close_to_tell": 1}, "mean_difference": -16.0, "mean_absolute_difference_as_percent_of_the_mean_size": 5.9, "mean_absolute_difference_in_changes_between_members_as_percent_of_their_mean_size": 9.7}, "ωB97M(2) against ωB97M-V": {"on_each_member's_sign": {"agree": 3, "disagree": 0}, "on_each_pair's_order": {"agree": 3, "disagree": 0}, "mean_difference": 7.57, "mean_absolute_difference_as_percent_of_the_mean_size": 2.8, "mean_absolute_difference_in_changes_between_members_as_percent_of_their_mean_size": 6.5}, "CCSD(T) against ωB97M-V": {"on_each_member's_sign": {"agree": 3, "disagree": 0}, "on_each_pair's_order": {"agree": 3, "disagree": 0}, "mean_difference": 11.1, "mean_absolute_difference_as_percent_of_the_mean_size": 4.1, "mean_absolute_difference_in_changes_between_members_as_percent_of_their_mean_size": 24.8}}}]}